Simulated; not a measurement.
{"formula": "CeO2", "space_group": "Fm-3m", "property": "the optical frequencies, with the atoms that move in each", "method": {"name": "lattice dynamics at Γ, starting from the crystal as relaxed in RPBE", "program": "our DFT code", "run_in": "RPBE", "as_run": ["Our DFT code calculated the vibrations at Γ by perturbation theory in RPBE, for the relaxed crystal."], "in_general": "The harmonic frequencies at the zone centre of the primitive cell are calculated in the ground state's own method and magnetic order, for a metal or an insulator. They leave out the longitudinal shift, anharmonicity and the rest of the zone, so they can't show that a crystal is stable. Against 15 or more crystals' measurements, r²SCAN's and HSE06's highest frequency was typically 2 or 3% off, more if soft. Our DFT code gives the force constants, or VASP the forces on displaced atoms, from which our own scripts take them. The scripts impose the crystal's symmetry and the acoustic sum rule, and find the modes."}, "notes": ["Our DFT code calculated the vibrations at Γ by perturbation theory in RPBE, for the relaxed crystal."], "structure": {"cell": {"a": 5.506}, "sites": [["Ce", "4a", 0, 0, 0], ["O", "8c", 0.25, 0.25, 0.25]], "relaxed_in": "RPBE", "starting_structure": "a measured one from the Crystallography Open Database"}, "values": {"lowest_optical_vibration_at_Γ_in_cm⁻¹": 235, "highest_vibration_at_Γ_without_the_longitudinal_shift_in_cm⁻¹": 404}, "notes_on_the_results": {"notes": ["Optical vibrations at Γ in cm⁻¹, each with the element that has the largest share of its kinetic energy: 235 (×3, 81% O), 404 (×3, 100% O). In a polar crystal these are the transverse frequencies.", "Each element's frequency in cm⁻¹, if one of its atoms moved in every primitive cell, all in step, with the other atoms held, as a root mean square over sites and directions: Ce 101 and O 323. That leaves out the forces between an atom and its own copies, the nearest 3.9 Å away, so an atom that moved alone could be far faster. The root mean square of all the frequencies at Γ, with the three acoustic ones as zero, is 270 cm⁻¹."]}, "run_times": {"this_calculation": ["Our DFT code, RPBE DFPT Γ-point phonons with their ground state (3 atoms, 7×7×7 k-mesh): 8 s on 4 vCPUs (Intel Xeon)."]}}